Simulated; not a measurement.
{"subject": "Diffusion of one Nb adatom on bare wurtzite ZnO(10-10)", "series": ["Adatoms on bare wurtzite ZnO(10-10), in which the adatom changes", "Nb adatoms on bare faces of compounds and semiconductors, in which the substrate changes"], "substrate": "The cell has Zn₆₄O₆₄ and one adatom, in 12.90 × 10.39 Å at 90°, and is 24.8 Å high. The slab was cut from the bulk crystal, with 4 bilayers, of which the lowest 2 are held. Its back is bare. Its lattice constants are r²SCAN+rVV10's. The clean slab was relaxed in each semilocal method, also from one random shake, which found nothing lower by over 0.02 eV.", "method": {"r²SCAN+rVV10": "Plane-wave PAW in the DFT code, with a cutoff of 570 eV (the middle of a smooth one), 2 × 2 k-points shifted off Γ, Gaussian smearing of 0.01 eV extrapolated to zero, and a dipole correction. Spin is collinear, with a free moment. Each site and saddle is converged to 0.03 eV/Å on DFT's own forces, and each saddle's DFT curvature along its path is negative or nearly zero, unless a doubt says otherwise. Forces had an SCF tolerance of 1e-6 eV an atom, which is looser than the default. Each energy had the default, and the program's search for lower electronic states.", "rev-vdW-DF2": "Converged in the same way in the same cell, with a cutoff of 510 eV. Its points began at r²SCAN+rVV10's, and it had no search of its own for other sites or paths.", "PBEsol": "Converged in the same way in the same cell, with a cutoff of 510 eV. r²SCAN+rVV10's points didn't give its barriers, so it had a search of its own, from those paths.", "HSE06+D3(BJ)": "Single points on r²SCAN+rVV10's structures, at 510 eV, with the search for lower electronic states. D3 has its published weights, under which its coefficients can jump along a path, so the barriers are HSE06's without it. Only each route's highest saddle was repeated.", "search": "The learned potential PET-MAD-S v1.6.0 and then PET-OMat-S v1.0.0, corrected to this case's 93 r²SCAN+rVV10 points, proposed the structures. From 18 unlike places it found 7 sites and traced 12 paths between sites. Exchange with the surface's atoms isn't covered. Every energy here is DFT's, but which sites a saddle joins, and the stability of each point in other directions, rest on that corrected potential. One more round let routes stop at minima beneath the surface that lie above the lowest site, and gave no clearly lower route on the corrected potential.", "left_out": "The energies have no zero-point or thermal part, and no spin–orbit coupling. The cell is neutral, and the surface has no defects but those named."}, "known_errors": ["Against 87 measured barriers on flat faces, mostly of metals, r²SCAN+rVV10's median error is 26% (0.08 eV), more often too high than too low, which misses our mark of 20%. Between cases that share an adatom or a substrate and differ by over 0.1 eV, it has the right order in 169 of 186 pairs, with a mean error of 47% of the mean difference. The measurements have errors too, and those of different laboratories sometimes differ severalfold. Only 9 of them aren't on metals (Ge(001), Si(001), TiO2(110), graphene), and there the median error is 31% (0.09 eV), or 26% in PBEsol.", "Against 26 measured adsorption energies of metal atoms, nearly all on metals, r²SCAN+rVV10's median error is 26% (0.53 eV; always guessing the measured median gives 15%), and it binds too strongly in 21. That misses our mark of 10%.", "A harder search from other starts, begun on another potential, was made for 19 random cases of this sort (4 slower ones, on the less symmetric faces above all, had not ended, and may do worse). It changed 1 of 18 barriers by over 0.03 eV (+0.12 eV), and 3 more had a value in only one of the searches. Rearranged structures are only met by chance, and it met one over 0.1 eV below the usual search's lowest in 4 of those cases. In one its lowest site was 0.1 eV (3%) lower.", "Thicker or wider slabs of this sort weren't tried with an adatom."], "meanings": "An adsorption energy is from the clean slab and the free atom, and is negative where the atom binds. A barrier for hopping is the highest saddle on the lowest route that was found from the adatom's lowest site to a copy of it, less that site's energy. A structure counts as rearranged, and not as a site, if an atom of the slab has left its place, or if the adatom lies over 2 Å below where it would touch the slab from above (by covalent radii).", "doubts": ["Some of these results are doubtful; see the notes after them."], "energies_eV": {"barrier for hopping, in the easiest direction": {"r²SCAN+rVV10": 0.602, "rev-vdW-DF2": 0.985, "PBEsol": 0.98, "HSE06": 0.206}, "adsorption energy": {"r²SCAN+rVV10": -3.814, "rev-vdW-DF2": -4.578, "PBEsol": -4.536, "HSE06+D3(BJ)": -3.451}, "adsorption energy in the rearranged structure": {"r²SCAN+rVV10": -7.339}}, "not_found": ["r²SCAN+rVV10 has no barrier for hopping in any other direction, as it didn't converge on a saddle at the top of the path.", "PBEsol has no barrier for hopping in any other direction, as its search found no stable site or no path for that."], "agreement_between_methods": ["The barrier for hopping spans 0.779 eV among these 4 methods, or 112% of their mean size.", "The adsorption energy spans 1.127 eV among these 4 methods, or 28% of their mean size.", "They agree on the sign of each energy that more than one of them gives."], "routes_in_r²SCAN+rVV10": {"barrier for hopping, in the easiest direction": "The route runs along [1-210]. On the corrected potential the route has 4 moves, of 0.4, 1.3, 1.5 and 0.4 Å, and advances by (-3.2, 0.0) Å."}, "sites_and_saddles_in_r²SCAN+rVV10": {"lowest site": {"nearest_neighbours_A": "2 O at 1.88, 1 Zn at 2.74, 1 Zn at 2.77, 1 Zn at 2.78", "height_over_the_clean_slab's_outermost_atom_A": 1.2, "most_displaced_atom_of_the_slab": "Zn, by 1.02 Å, with its neighbours 1 O at 1.98, 1 O at 1.99, 1 O at 2.29, 1 Zn at 2.77, 1 Nb at 2.78 Å", "adatom's_Bader_charge_e": 1.4, "adatom's_Hirshfeld_moment_muB": 1.52, "cell's_moment_muB": 3.0, "highest_filled_and_lowest_empty_level_at_the_sampled_k_points_from_the_vacuum_eV": {"HSE06+D3(BJ)": [-3.22, -3.07]}, "atoms_around_the_adatom_A": "Nb 0.00 0.00 0.00; O -1.41 0.71 -1.02; O 1.41 0.70 -1.03; Zn 0.00 1.41 -2.35; Zn -1.46 -2.14 -1.00; Zn 1.46 -2.14 -1.00; O 0.00 -2.14 -2.34; Zn -3.17 1.10 -1.98; Zn 3.17 1.10 -1.98; O 0.00 3.32 -2.13; O 0.00 0.55 -4.03"}, "saddle of the hop in the easiest direction": {"energy_over_the_lowest_site_eV": 0.602, "nearest_neighbours_A": "1 O at 1.88, 1 Zn at 2.60", "height_over_the_clean_slab's_outermost_atom_A": 1.68, "most_displaced_atom_of_the_slab": "O, by 1.14 Å, with its neighbours 1 Nb at 1.88 Å", "adatom's_Bader_charge_e": 0.89, "adatom's_Hirshfeld_moment_muB": 2.76, "cell's_moment_muB": 3.0, "highest_filled_and_lowest_empty_level_at_the_sampled_k_points_from_the_vacuum_eV": {"r²SCAN+rVV10": [-4.25, -3.74], "HSE06+D3(BJ)": [-4.51, -3.26]}, "adatom's_rough_share_of_the_motion_along_the_path": 0.88, "atoms_around_the_adatom_A": "Nb 0.00 0.00 0.00; O -0.51 1.22 -1.33; Zn -0.47 -2.07 -1.52; Zn 1.20 0.79 -2.61; O 2.65 0.05 -1.61; Zn -2.18 0.78 -2.51; Zn 2.63 -1.78 -2.00; Zn -0.50 3.26 -1.88; O 1.06 -2.60 -2.69; O 1.20 2.73 -2.74; O -3.70 0.05 -1.65; O -2.03 -2.57 -2.61"}, "other site 1": {"energy_over_the_lowest_site_eV": 0.589, "nearest_neighbours_A": "1 O at 1.87, 1 Zn at 2.60", "height_over_the_clean_slab's_outermost_atom_A": 1.75, "most_displaced_atom_of_the_slab": "O, by 1.12 Å, with its neighbours 1 Nb at 1.87 Å", "adatom's_Bader_charge_e": 0.87, "adatom's_Hirshfeld_moment_muB": 2.8, "cell's_moment_muB": 3.0, "highest_filled_and_lowest_empty_level_at_the_sampled_k_points_from_the_vacuum_eV": {"r²SCAN+rVV10": [-4.24, -3.66]}, "atoms_around_the_adatom_A": "Nb 0.00 0.00 0.00; O -0.11 1.23 -1.41; Zn -0.11 -2.07 -1.57; Zn 1.58 0.82 -2.63; Zn -1.80 0.81 -2.61; O 3.07 0.09 -1.71; O -3.30 0.08 -1.72; Zn -0.12 3.29 -1.97; O 1.43 -2.56 -2.72; Zn 3.02 -1.74 -2.06; O -1.66 -2.55 -2.71"}, "rearranged structure": {"energy_over_the_lowest_site_eV": -3.524, "nearest_neighbours_A": "1 O at 1.83, 1 O at 1.90, 2 O at 1.91", "height_over_the_clean_slab's_outermost_atom_A": -0.41, "most_displaced_atom_of_the_slab": "O, by 3.39 Å, with its neighbours 1 Nb at 1.83 Å", "adatom's_Bader_charge_e": 2.72, "adatom's_Hirshfeld_moment_muB": 0.03, "cell's_moment_muB": 0.93, "atoms_around_the_adatom_A": "Nb 0.00 0.00 0.00; O 0.48 1.20 1.30; O 1.57 -1.06 0.23; O -1.60 -0.94 0.45; O -0.39 1.58 -0.99; O -0.07 -0.88 -2.11; Zn 1.45 2.67 0.35; Zn -1.77 2.56 0.01; Zn -1.66 -2.85 0.06; Zn 3.26 -0.27 -0.47; Zn 1.57 -2.91 -0.02; Zn -3.33 -0.27 -0.47; O 2.98 1.67 -0.49; Zn 1.51 -0.36 -3.25; Zn -0.12 2.38 -2.74; Zn -1.65 -0.32 -3.24; O -0.07 -3.66 -0.52; Zn -0.09 -2.86 -2.43; O -3.37 1.67 -0.50; O 1.52 1.60 -3.37; O 3.16 -0.96 -2.34; O -3.29 -0.95 -2.31; O -1.79 1.63 -3.39"}}, "in_the_other_searches": {"PBEsol": {"lowest site": {"nearest_neighbours_A": "2 O at 1.87, 1 Zn at 2.72, 2 Zn at 2.76", "size_of_the_adatom's_moment_muB": 1.44}, "saddle of the easiest hop": {"nearest_neighbours_A": "1 O at 1.78, 1 Zn at 2.61", "size_of_the_adatom's_moment_muB": 2.36}}}, "clean_surface": {"band_edges_on_a_Γ_centred_2x2_mesh_from_the_vacuum_eV": {"r²SCAN+rVV10": [-5.91, -4.65], "HSE06+D3(BJ)": [-6.7, -4.17]}, "the_same_at_the_k_points_of_the_adatom's_runs,_which_can_miss_the_edges": {"r²SCAN+rVV10": [-6.07, -4.2], "HSE06+D3(BJ)": [-6.86, -3.74]}}, "free_atom": {"moment_muB": {"r²SCAN+rVV10": 5.0, "rev-vdW-DF2": 5.0, "PBEsol": 5.0, "HSE06+D3(BJ)": 5.0}, "has_fractional_occupations_in": ["rev-vdW-DF2", "PBEsol"]}, "notes_on_the_results": {"doubts": ["r²SCAN+rVV10 converged on a lower minimum than the one given, which the search's last paths don't include, so it may have missed a lower site.", "PBEsol converged on a lower minimum than the one given, which the search's last paths don't include, so it may have missed a lower site.", "The search met a structure in which the atom has gone beneath the surface, or displaced or reacted with its atoms, and which is 3.52 eV lower in r²SCAN+rVV10 and 4.18 eV lower in PBEsol. So any barriers are those of a metastable adatom, and the barrier to that structure, which wasn't calculated, may be lower.", "In r²SCAN+rVV10 a path between sites that is lower than the hop leads down into a rearranged structure, on the corrected potential. It wasn't counted as a hop, so the atom may well sink or react before it hops, and no rates are given.", "At the rearranged structure an atom far from the adatom has moved by 0.5 Å, so its energy probably depends on the cell's size.", "In r²SCAN+rVV10 the lowest site and rearranged structure have partly filled or nearly touching levels, so the energy and moment there may depend on the cell and the k-mesh, and no polaron was sought.", "For the lowest site, the program warned in HSE06+D3(BJ) that the gap may close between the k-points.", "In rev-vdW-DF2 the spin differs between a site and its saddle. The barrier assumes that it changes freely, and a crossing of the two states elsewhere on the path could lie higher."]}, "run_times": ["r²SCAN+rVV10 relaxation of a clean slab (128 atoms): 177 s on 16 vCPUs (AMD EPYC).", "search for sites and paths on the learned potential PET-MAD-S v1.6.0 (129 atoms): 335 s on 16 vCPUs (Intel Xeon).", "r²SCAN+rVV10 single points that steer the search in the DFT code, 13 runs (129 atoms): 18 to 39 s each on one H100.", "search for sites and paths on the learned potential PET-MAD-S v1.6.0, corrected to the DFT points so far, 3 runs (129 atoms): 1,018 to 2,385 s each on 16 vCPUs (AMD EPYC).", "r²SCAN+rVV10 points that settle a minimum, and its search for lower states, in the DFT code, 4 runs (129 atoms): 61 to 145 s each on one H100.", "r²SCAN+rVV10 points that settle a saddle, and its search for lower states, in the DFT code, 7 runs (129 atoms): 51 to 145 s each on one H100.", "search for sites and paths on the learned potential PET-OMat-S v1.0.0, corrected to the DFT points so far, 10 runs (129 atoms): 183 to 2,425 s each on 16 vCPUs (AMD EPYC, Intel Xeon).", "r²SCAN+rVV10 single point of a clean slab, with the search for lower states, in the DFT code (128 atoms): 124 s on 16 vCPUs (AMD EPYC).", "r²SCAN+rVV10 states of a free atom in the DFT code (1 atoms): 95 s on 8 vCPUs (AMD EPYC).", "r²SCAN+rVV10 single point of a clean slab, for its band edges, in the DFT code (128 atoms): 7 s on one H200.", "r²SCAN+rVV10 single points for the adatom's vibrations in the DFT code, 2 runs (129 atoms): 36 s each on one H100.", "rev-vdW-DF2 relaxation of a clean slab, 2 runs (128 atoms): 33 to 136 s each on 16 vCPUs (AMD EPYC).", "rev-vdW-DF2 single point of a clean slab, with the search for lower states, in the DFT code (128 atoms): 88 s on 16 vCPUs (AMD EPYC).", "rev-vdW-DF2 states of a free atom in the DFT code (1 atoms): 48 s on 8 vCPUs (AMD EPYC).", "rev-vdW-DF2 points that settle a minimum, and its search for lower states, in the DFT code (129 atoms): 52 s on one H100.", "rev-vdW-DF2 points that settle a saddle, and its search for lower states, in the DFT code (129 atoms): 148 s on one H100.", "PBEsol relaxation of a clean slab, 2 runs (128 atoms): 18 to 107 s each on 16 vCPUs (AMD EPYC).", "PBEsol single point of a clean slab, with the search for lower states, in the DFT code (128 atoms): 101 s on 16 vCPUs (AMD EPYC).", "PBEsol states of a free atom in the DFT code (1 atoms): 17 s on 8 vCPUs (AMD EPYC).", "PBEsol points that settle a minimum, and its search for lower states, in the DFT code, 3 runs (129 atoms): 41 to 55 s each on one H100.", "PBEsol points that settle a saddle, and its search for lower states, in the DFT code, 2 runs (129 atoms): 47 to 81 s each on one H100.", "PBEsol single points that steer the search in the DFT code, 4 runs (129 atoms): 13 to 26 s each on one H100.", "HSE06+D3(BJ) single point of a clean slab, with the search for lower states, in the DFT code (128 atoms): 51 s on one H200.", "HSE06+D3(BJ) states of a free atom in the DFT code (1 atoms): 251 s on 8 vCPUs (AMD EPYC).", "HSE06+D3(BJ) single point of a clean slab, for its band edges, in the DFT code (128 atoms): 11 s on one H200.", "HSE06+D3(BJ) single points, with the search for lower states, in the DFT code (129 atoms): 193 s on one H100."]}